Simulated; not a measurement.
{"formula": "MnAl10", "space_group": "Fd-3m", "property": "surface energy and work function", "of": {"face": "(1 1 1)", "terminations": ["3 Al, with 3 Al at 0.27 Å and 3 Al at 1.48 Å beneath it as cut", "6 Al, with 3 Al at 1.35 Å beneath it as cut"]}, "method": {"name": "r²SCAN on a slab", "program": "dft", "known_error": "In our r²SCAN tests on four faces of Fe and Ni, work functions were 0.25 to 1.0 eV too low, and Fe's mean surface energy matched measurement; other magnets' are untested."}, "notes": ["The slab was started in the crystal's magnetic order, and no other was tried at the face.", "The surface stress is rough: in our test on one face of a metal, it went from 0.8 to 1.9 N/m with the mesh and the thickness.", "The moments are sizes, for each element's outermost atoms, however deep those lie. Each is within a sphere whose radius is about 0.4 of its atom's shortest bond, so a change in that bond at the face changes the value by that alone.", "The cut breaks 40.8 Al–Al (2.68 to 3.04 Å) and 6.8 Mn–Al (2.53 to 2.79 Å) bonds per nm², for the two new faces together.", "The slab's two sides differ, so its energy and stress are their means, and any pair of numbers is in the order of the terminations.", "The slab is bare and stoichiometric. A learned potential (PET-OMat) chose its cut and starting positions, from which r²SCAN relaxed it, with its middle held. A reconstruction may have been missed, and no other thickness was tried.", "The remaining notes are on the crystal's structure and ground state.", "r²SCAN can give a metal moments that are too large, or that the real one lacks, and can choose the wrong order."], "values": {"mean_surface_energy_J_per_m2": 0.99, "work_function_eV": [4.34, 4.09], "mean_tensile_surface_stress_averaged_over_directions_N_per_m": 2.2, "outer_atoms_move_out_from_slab_middle_A": [{"Al": 0.18}, {"Al": -0.11}], "moment_within_spheres_of_topmost_atoms_μB": [{"Mn": 2.51}, {"Mn": 2.06}], "their_moment_within_spheres_in_the_crystal_μB": [{"Mn": 2.25}, {"Mn": 2.25}]}, "structure": {"origin_choice": 2, "cell": {"a": 14.267}, "sites": [["Mn", "16c", 0, 0, 0], ["Al", "16d", 0.5, 0.5, 0.5], ["Al", "48f", 0.2628, 0.125, 0.125], ["Al", "96g", 0.0594, 0.0594, 0.8237]], "relaxed_in": "r²SCAN", "starting_structure": "a guess, made by putting other elements into another crystal's structure, and relaxing or resizing it with learned potentials", "slab": {"atoms": 88, "thickness_A": 16.5, "surface_cell": {"a": 10.09, "b": 10.09, "gamma": 120.0}}}, "ground_state": {"method": "r²SCAN", "program": "dft", "energy_above_hull_meV_per_atom": 59, "magnetic_order": "ferromagnetic"}, "notes_on_the_results": {"notes": ["Another cut of this face gives 0.9 J/m², as the mean of its two sides."]}, "run_times": {"this_property": ["The learned potential PET-OMat, first guess at the structure, which DFT may not use (44 atoms): 11 s on 4 vCPUs (AMD EPYC).", "The learned potential PET-OMat, screening and relaxations of candidate slabs, 5 runs: from 8 s (at most 96 atoms) to 4.7 min (at most 200 atoms, 5 faces) on 16 vCPUs (AMD EPYC), summing to 10 min.", "r²SCAN relaxation in a fixed cell, 6 runs (spin-polarised, cell with vacuum, 5 steps): from 83 s (88 atoms, 16 k-points) to 4.4 min (132 atoms, 12 k-points) on 16 vCPUs (AMD EPYC), summing to 17 min.", "r²SCAN single point, 9 runs (spin-polarised): from 88 s (88 atoms, 36 k-points, cell with vacuum) to 5.5 min (132 atoms, 24 k-points, cell with vacuum) on 16 vCPUs (AMD EPYC), summing to 28 min.", "Together these used 15 vCPU-hours.", "These runs were for 6 cuts of its faces together."]}}